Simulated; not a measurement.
{"formula": "LiPuSn2Se4", "space_group": "P2/m", "property": "band gap", "method": {"name": "HSE06, without phonons or spin–orbit coupling", "program": "dft", "known_error": "We have no test on such magnets, and in our tests on four magnetic dioxides of actinides HSE06 missed the measured gap by 0.3 eV on average."}, "notes": ["Whether the gap is direct is judged in the zone of the magnetic cell, which is twice as large as the crystal's primitive cell and folds its bands.", "Spin–orbit coupling, which is left out, splits a partly filled f shell, and may change this gap markedly.", "The remaining notes are on the crystal's structure and ground state.", "A partly filled 5f shell has several states in r²SCAN, and a calculation can end in one that is up to 0.1 eV per atom above the lowest, with another gap and another ranking of the magnetic orders.", "r²SCAN puts the filled 5f levels of plutonium too high and the empty ones too low, so the real gap may be much wider than r²SCAN's.", "r²SCAN+rVV10 can choose the wrong magnetic order, or give one to a crystal that really has none."], "caution": "The crystal's structure or ground state is in some doubt; see the notes after the results.", "values": {"band_gap_eV": 1.16, "gap_type": "direct", "least_direct_gap_eV": 1.16, "band_gap_with_spin_orbit_eV": null}, "structure": {"cell": {"a": 7.105, "b": 4.18, "c": 7.352, "beta": 108.87}, "sites": [["Li", "1a", 0, 0, 0], ["Pu", "1e", 0.5, 0.5, 0], ["Sn", "1f", 0, 0.5, 0.5], ["Sn", "1g", 0.5, 0, 0.5], ["Se", "2m", 0.2499, 0, 0.7634], ["Se", "2n", 0.2448, 0.5, 0.2362]], "relaxed_in": "r²SCAN+rVV10", "starting_structure": "a calculated one from the Alexandria database"}, "ground_state": {"method": "r²SCAN+rVV10", "program": "dft", "energy_above_hull_meV_per_atom": 81, "band_gap_eV": 0.31, "band_gap_with_spin_orbit_eV": 0.4, "magnetic_order": "antiferromagnetic"}, "notes_on_the_results": {"notes": ["HSE06 with spin–orbit coupling isn't set up here for magnets. The change that the coupling makes in r²SCAN+rVV10 would leave a gap of 1.24 eV, but what it does to this partly filled shell there needn't hold in HSE06.", "The remaining notes are on the crystal's structure and ground state.", "The ground state's moments on plutonium are the spins alone, without the orbital moments that spin–orbit coupling brings. The real moments on plutonium, and their order, may be quite different, or they may vanish."]}, "run_times": {"this_property": ["HSE06 single point with band energies, 2 runs (16 atoms, 20 k-points, bands at 10 k-points, spin-polarised): 33 to 76 min each on 16 vCPUs (Intel Xeon).", "PBEsol+U single point, 2 runs (16 atoms, 6 k-points, spin-polarised): 20 to 39 s each on 4 vCPUs (Intel Xeon).", "PBEsol+U search for the lowest filling of the orbitals (16 atoms, 6 k-points, spin-polarised, light settings): 2.9 min on 4 vCPUs (Intel Xeon).", "Together these used 29 vCPU-hours."]}}